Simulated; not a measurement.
{"step": "SiH3Cl* → SiH2Cl* + H*", "face": "hexagonal MoSi₂(10-11)", "about": "Part of a network of reactions for the thermal atomic layer deposition of MoSi2 on itself. The slab was cut from the crystal at rev-vdW-DF2's lattice (a = 4.612, c = 6.600 Å), and is 6.8 Å thick, with its lowest 45% of atoms held and Si outermost. In rev-vdW-DF2 it had the lowest surface energy, by only 0.7%, of 24 endings of 6 low-index faces that aren't polar, each in its smallest cell, at chemical potentials midway between those of the film's equilibria with its two neighbouring solids. In rev-vdW-DF2's tests of this slab with Cl, CO and an adatom, a finer k-mesh than the energies' moved an energy of adsorption by up to 0.02 eV (1.5%), a wider cell (where the site was the same) by 0.02 eV (1.3%), and more held layers by 0.03 eV (2.0%), where the percentages are of those energies' mean size. The solid MoSi2 of a cycle's reactions is the usual form, against which this one's static energy is +0.028 eV an atom in rev-vdW-DF2. The film is taken to be this form of the crystal, though it may grow in another, or be amorphous.", "method": "Plane-wave PAW DFT in our DFT code. rev-vdW-DF2 made the structures and vibrations, from starts that learned potentials proposed, and r²SCAN+rVV10, optB88-vdW and RPBE are single points on those structures. optB88-vdW is close kin to rev-vdW-DF2, so their agreement shows little, and RPBE has no dispersion, so it binds large fragments too weakly. A star marks what is adsorbed. Each fragment is alone in its cell on a clean face, where a film that grows is crowded and rough. Energies are electronic, with no zero-point energy unless they say so. The slab is Mo18Si42, with its lowest 27 atoms held, in a cell of 1.07 nm² by 25 Å, with a dipole correction. Its k-mesh is 2×2 shifted for structures and 3×3 for energies, which are extrapolated from a Gaussian smearing of 0.2 eV. Each energy had a search for lower electronic states. rev-vdW-DF2's also tested for a magnet, and the other methods have spin only where it found one. Wavenumbers are with the slab held still, so by the reduced mass the stretch of a bond to one of its atoms is too low, by up to about half where that atom is much the lighter. Reactants and products are each at their lowest found, and apart, from runs that aren't among those timed here. For a metal complex that any cycle doses, a whole silane, H2, O2, O3 and N2O, that is only among the forms in which it lands from the gas. Free molecules and solids were relaxed in rev-vdW-DF2 too, in cells and meshes of their own, and each method has one cutoff for them and the slab. Atoms count as bonded within 1.22 times the sum of their covalent radii plus 0.1 Å, and hollows of different stacking aren't told apart.", "search": "The learned potential PET-MAD began 18 scans and 40 guesses with the bonds half made, and refined the lowest, which it also tried at 24 other places. Another learned potential climbed from 32 copies of the lowest tops. DFT tried 4 of the lowest paths, and a lower one may exist. Moves between sites and conformers are taken to be faster than the step. One calculator jumped between all these structures, which is the likely cause of any warning on its trajectory's energy.", "known_errors": ["Against 15 barriers of small molecules on Ru, Rh, Ir and NiAl, derived from measurements (three are those of functionals that match molecular beams, one of them RPBE), the mean absolute error was 0.41 eV (46% of the mean size) in rev-vdW-DF2, 0.50 (55%) in r²SCAN+rVV10, 0.35 (39%) in optB88-vdW and 0.16 (18%) in RPBE. On average rev-vdW-DF2 put the 7 from the gas 0.56 eV (77%) too low, the 5 splittings on the surface 0.29 eV (31%) too low and the 3 recombinations 0.28 eV (22%) too high. In rev-vdW-DF2, 29 differences between them of over 0.2 eV (0.87 on average) were 58% off, and 86% had the right sign. So rev-vdW-DF2 missed our pass mark (0.2 eV and 25%, with differences under 50% off and 85% right in sign). RPBE met it. Trends between faces are barely tested. No measured case had a halogen, a precursor or a large ligand, or was on Mo or a silicide.", "A random 162 steps were searched again on PET-MAD alone, about three times as hard and from another seed. In rev-vdW-DF2 its top was over 0.1 eV lower (about 14% of a typical barrier) in 24, and that much higher in 11. Only 10 of the lower ones were converged saddles that lead to the products, and those were at most 0.5 eV lower.", "As a test of the program alone, VASP made r²SCAN+rVV10 single points on the same structures for 1099 steps of smaller fragments without spin. Its barriers differed from our DFT code's by a mean 0.004 eV (0.6% of their mean size), and by at most 0.03."], "outcome": "The top is a saddle that was converged on DFT's forces, with a negative curvature along its mode. DFT relaxations from its two sides gave the structures before and after it. Those could stop at 0.05 eV/Å, so either may be a shelf and no true minimum. The saddle's mode hardly changes the reacting Si–H distance, so it's mainly another motion, such as a turn, a slide or an approach to the slab.", "top_above_the_reactants_eV": {"rev-vdW-DF2": 0.25, "r²SCAN+rVV10": 0.25, "optB88-vdW": 0.28, "RPBE": 0.36, "range": "0.11 eV, 39% of their mean size (0.03 eV without RPBE)"}, "top_above_the_free_molecule_eV": {"rev-vdW-DF2": -0.1, "r²SCAN+rVV10": -0.09, "optB88-vdW": -0.13, "RPBE": 0.51, "range": "0.64 eV, 308% of their mean size (0.04 eV without RPBE)", "signs": "differ, but only by RPBE's"}, "reaction_energy_eV": {"rev-vdW-DF2": -0.93, "r²SCAN+rVV10": -1.04, "optB88-vdW": -0.67, "RPBE": -0.57, "range": "0.47 eV, 59% of their mean size (0.37 eV without RPBE)", "signs": "agree"}, "rates": {"about": "By transition-state theory, at kT/h over the highest in free energy of the top and the two sides, with no tunnelling, diffusion or count of equivalent paths. Where two fragments meet, a constant is per site, and is to be multiplied by both coverages. The adsorbate's atoms vibrate harmonically on a rigid slab, with imaginary modes and those under 50 cm⁻¹ raised to that, which understates the entropy of what is loosely bound.", "°C": [200, 300, 400], "forward": {"rev-vdW-DF2_zero_point_change_to_the_top_eV": -0.03, "rev-vdW-DF2_prefactor_over_the_top_at_300_°C_per_s": "9.3e+11", "log10_rate_constant_per_s": {"rev-vdW-DF2": [9.6, 10.0, 10.3], "r²SCAN+rVV10": [9.6, 10.0, 10.3], "optB88-vdW": [9.3, 9.8, 10.1], "RPBE": [8.4, 9.0, 9.5], "range": [1.2, 1.0, 0.8], "range_without_RPBE": [0.3, 0.2, 0.2]}}, "backward": {"rev-vdW-DF2_zero_point_change_to_the_top_eV": 0.05, "rev-vdW-DF2_prefactor_over_the_top_at_300_°C_per_s": "5.6e+13", "log10_rate_constant_per_s": {"rev-vdW-DF2": [0.6, 2.9, 4.6], "r²SCAN+rVV10": [-0.6, 2.0, 3.8], "optB88-vdW": [3.1, 5.0, 6.3], "RPBE": [3.3, 5.2, 6.5], "range": [3.9, 3.2, 2.7], "range_without_RPBE": [3.7, 3.0, 2.5]}}, "from_the_gas": {"about": "Of an ideal gas that is trapped at every collision, and then either leaves or takes this step, on 15 sites a nm².", "collisions_per_site_and_s_at_10_Pa": [9900.0, 9000.0, 8300.0], "log10_chance_per_collision": {"rev-vdW-DF2": [-2.1, -2.2, -2.1], "r²SCAN+rVV10": [-2.2, -2.2, -2.2], "optB88-vdW": [-1.8, -1.9, -1.9], "RPBE": [-8.6, -7.5, -6.7], "range": [6.8, 5.6, 4.8], "range_without_RPBE": [0.4, 0.3, 0.3]}}}, "in_rev-vdW-DF2": {"apart": {"SiH3Cl*": "no bond to the slab", "H*": "H to 1 Mo and 1 Si", "SiH2Cl*": "Si to 2 Mo and 1 Si; H to 1 Mo"}, "along_the_path": {"before": {"eV_against_the_top_on_the_structures_mesh": -0.23, "parting_Si1–H3_Å": 1.49, "bonded": "no bond to the slab"}, "top": {"eV_against_the_top_on_the_structures_mesh": 0.0, "parting_Si1–H3_Å": 1.51, "bonded": "no bond to the slab"}, "after": {"eV_against_the_top_on_the_structures_mesh": -0.92, "parting_Si1–H3_Å": 2.39, "bonded": "Si to 1 Mo and 1 Si; H to 2 Mo; Cl to 1 Si"}}, "at_the_top": {"bonds_to_the_slab_Å": "none, and the nearest contact is 2.22 Å", "own_bonds_Å": {"Si1–H2": 1.49, "Si1–H3": 1.51, "Si1–H4": 1.49, "Si1–Cl5": 2.07}, "bader_charge_e": -0.03, "bader_charges_e": {"Si1": 2.64, "H2": -0.63, "H3": -0.65, "H4": -0.63, "Cl5": -0.75}, "work_function_eV": {"clean": 5.07, "with_it": 4.79}, "largest_move_of_a_slab_atom_Å": 0.19, "wavenumbers_cm-1": "47i 25 40 49 103 173 510 605 615 818 832 900 1932 2173 2200", "structure_Å": "Si1 0.00 0.00 2.51; H2 -0.48 -1.27 3.11; H3 -0.21 -0.07 1.01; H4 -0.67 1.20 3.07; Cl5 2.04 0.15 2.78"}}, "notes": ["SiH3Cl* is taken as it lands from the gas, with no full bond from its Si to the slab. A form with one may be much lower, and may be the one in which it lands on another face.", "Past the top further bonds part, to give SiH2* + Cl* + H*, so the path doesn't end at the equation's products, and any backward rate follows only from detailed balance.", "In RPBE the reactant lies above the free molecule at this structure, so that method's rates here mean little."], "doubts": ["Some of these results are doubtful; see the notes after them."], "notes_on_the_results": {"doubts": ["SiH2Cl* has a pose 0.18 eV lower in rev-vdW-DF2 that counts as broken, though its Si–H distance is only 2.19 Å, so its energy depends on where a bond is taken to end."]}, "run_times": ["a search for a fragment's poses with the learned potential PET-MAD (65 atoms): 155 s on 16 vCPUs (AMD EPYC).", "a search for a step's saddles with the learned potential PET-MAD (65 atoms): 1,157 s on 16 vCPUs (AMD EPYC).", "rev-vdW-DF2 search for a saddle and its ends in our DFT code, with the learned potential PET-MAD choosing the steps, 2 runs (65 atoms): 458 to 1,132 s each on 16 vCPUs (AMD EPYC, Intel Xeon).", "rev-vdW-DF2 relaxation of a slab in our DFT code (60 atoms): 35 s on 16 vCPUs (Intel Xeon).", "rev-vdW-DF2 single point on a slab in our DFT code, with a search for lower electronic states, 3 runs (60 to 65 atoms): 21 to 159 s each on 16 vCPUs (AMD EPYC, Intel Xeon).", "r²SCAN+rVV10 single point on a slab in our DFT code, with a search for lower electronic states, 2 runs (60 to 65 atoms): 94 to 271 s each on 16 vCPUs (Intel Xeon).", "optB88-vdW single point on a slab in our DFT code, with a search for lower electronic states, 2 runs (60 to 65 atoms): 28 to 38 s each on 16 vCPUs (AMD EPYC, Intel Xeon).", "RPBE single point on a slab in our DFT code, with a search for lower electronic states, 2 runs (60 to 65 atoms): 33 to 68 s each on 16 vCPUs (Intel Xeon).", "searches for saddles and their ends with a learned potential, and not DFT (65 atoms): 17 s on one shared H100.", "rev-vdW-DF2 force constants of an adsorbate by finite differences in our DFT code (65 atoms): 279 s on 16 vCPUs (AMD EPYC)."]}